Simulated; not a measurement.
{"formula": "ErHPo", "space_group": "P-6m2", "property": "band gap", "method": {"name": "HSE06, without phonons or spin–orbit coupling, but for the values that name the coupling", "program": "our DFT code", "known_error": "We have no test against measurement on compounds of Po or At, and in our tests on 56 of Tl, Pb or Bi, HSE06 without spin–orbit coupling missed the measured gap by 0.5 eV on average, and was usually too wide."}, "notes": ["HSE06's band edges were sought on its k-mesh, at points where the ground state's bands lie at or near their edges, and where its own levels pointed to a narrower gap. So a place that symmetry doesn't fix is usually taken from those bands, and is only rough.", "Real 4f levels can lie within the gap, and absorb light below it.", "In our tests on 16 gaps under 4 eV, HSE06 with the coupling was 0.2 eV narrower than measured on average, and it can be 1 eV narrower in an ionic crystal.", "Coordinates of k are in the reciprocal axes of the conventional cell.", "The remaining notes are on the crystal's structure and ground state.", "Nearly all the compounds of Po from which the hull is built are copies of like elements' compounds, so a missing competing phase is likelier than usual.", "Er is calculated as trivalent, with its 4f electrons held in the core, so their moment and levels are left out. Its PAW file is pslibrary's, regenerated with an added f projector that was set by agreement with VASP.", "The ground state's values with spin–orbit coupling are our DFT code's without it, plus the changes that VASP finds in r²SCAN, since our DFT code can't add it with our PAW files that hold 4f electrons in the core."], "caution": "The crystal's structure or ground state is in some doubt; see the notes after the results.", "values": {"band_gap_eV": 1.98, "gap_type": "indirect", "valence_top_at": "A", "conduction_bottom_at": "near k = (0.31, 0, 0)", "least_direct_gap_eV": 2.2, "least_direct_gap_at": "A", "band_gap_with_spin_orbit_eV": 1.51, "least_direct_gap_with_spin_orbit_eV": 1.65}, "structure": {"cell": {"a": 4.02, "c": 4.311}, "sites": [["Er", "1a", 0, 0, 0], ["H", "1c", "1/3", "2/3", 0], ["Po", "1f", "2/3", "1/3", 0.5]], "relaxed_in": "r²SCAN", "starting_structure": "a calculated one, made by putting other elements into a structure from the Materials Project or the Crystallography Open Database, with its cell estimated from like compounds, by learned potentials and a fit to DFT's volumes"}, "ground_state": {"method": "r²SCAN", "program": "our DFT code", "energy_above_hull_meV_per_atom": 0, "band_gap_eV": 1.83, "band_gap_with_spin_orbit_eV": 1.36, "magnetic_order_without_4f_moments": "none"}, "repeats": [{"of": "relaxation and ground state", "report": ["VASP relaxed ErHPo again in r²SCAN, from our DFT code's structure but with its own starting spins, with VASP's own PAW files and energies of the elements. Our DFT code's values are in brackets.", "It has space group P-6m2, with a = 4.023 Å (4.020 Å), c = 4.312 Å (4.311 Å).", "Formation energy: −1.066 eV per atom (−1.069).", "Volume: 20.15 Å³ per atom (20.11).", "Gap in HSE06: 1.97 eV (1.98).", "Gap in r²SCAN: 1.83 eV (1.83).", "For the gap, VASP ran HSE06 on a coarse k-mesh. Its gap is corrected by the change in our DFT code's from that mesh to the ground state's, which is −0.01 eV.", "VASP holds the 4f electrons of Er in the core too. The f projector that our DFT code uses there was set by agreement with VASP, so this repeat isn't wholly independent."], "run_times": {"this_calculation": ["The learned potential PET-OMat, finite-difference Hessian to precondition DFT's relaxation (3 atoms): 8 s on 4 vCPUs (Intel Xeon).", "Our DFT code, HSE06 single point with band energies (3 atoms, 4×4×4 k-mesh, bands at 2 k-points): 11 s on 16 vCPUs (Intel Xeon)."]}}], "notes_on_the_results": {"notes": ["The gap with spin–orbit coupling is HSE06's, less the 0.47 eV that the coupling takes from the gap in VASP's r²SCAN on this structure. That is only an estimate, and may be too wide, since VASP's band edges weren't searched for. The least direct gap with it is estimated in the same way. The coupling can't be added in our DFT code, since our PAW files with 4f electrons in the core are only scalar-relativistic.", "The remaining notes are on the crystal's structure and ground state.", "The ground state's band edges weren't searched for again with spin–orbit coupling, so its gap with that may be too wide."]}, "run_times": {"this_property": ["Our DFT code, HSE06 single point with band energies (3 atoms, 6×6×6 k-mesh, bands at 2 k-points): 21 s on 16 vCPUs (AMD EPYC)."]}}